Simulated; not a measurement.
{"formula": "C12H10Cd2N16", "space_group": "P-1", "property": "electric field gradients and quadrupole couplings", "method": {"name": "r²SCAN+rVV10", "program": "dft", "known_error": "In our tests on 74 crystals, 83 quadrupole couplings of various elements lay typically 10% from the measured ones, and within 25% four times in five, though small ones can be far off."}, "notes": ["The gradients are for atoms at rest. Vzz is the tensor's principal value of largest size. A coupling is the size of eQVzz/h, for the isotope's tabulated quadrupole moment Q (Stone, IAEA, INDC(NDS)-0833, 2021). A site's number counts its element's sites in the structure's order.", "Our tests had no ²H, and no ¹⁴N in a molecule. Where water or a CH₃, NH₃ or NH₄ group turns, a measured coupling is an average, and can be far smaller.", "The remaining notes are on the crystal's structure and ground state.", "r²SCAN makes azides too stable beside N₂. So an azide can seem stable though the real one would release energy by giving off N₂.", "The gap in r²SCAN+rVV10 is typically 20 to 30% too narrow, by our tests."], "caution": "Some of these results are doubtful; see the notes after them.", "structure": {"cell": {"a": 6.53, "b": 7.646, "c": 9.653, "alpha": 81.24, "beta": 88.71, "gamma": 69.08}, "sites": [["Cd", "2i", 0.2088, 0.1064, 0.4472], ["C", "2i", 0.0922, 0.5451, 0.3385], ["C", "2i", 0.1777, 0.4583, 0.2157], ["C", "2i", 0.2027, 0.5697, 0.0932], ["C", "2i", 0.2709, 0.4854, 0.9744], ["C", "2i", 0.287, 0.1909, 0.1097], ["C", "2i", 0.3108, 0.2936, 0.9822], ["N", "2i", 0.0426, 0.449, 0.4467], ["N", "2i", 0.0565, 0.9908, 0.6419], ["N", "2i", 0.1277, 0.9646, 0.7599], ["N", "2i", 0.1936, 0.9437, 0.8732], ["N", "2i", 0.2233, 0.2707, 0.2239], ["N", "2i", 0.4576, 0.4335, 0.6572], ["N", "2i", 0.4699, 0.2936, 0.6207], ["N", "2i", 0.4785, 0.1479, 0.5842], ["H", "2i", 0.0657, 0.6945, 0.3362], ["H", "2i", 0.1658, 0.7202, 0.0902], ["H", "2i", 0.2914, 0.5677, 0.877], ["H", "2i", 0.3193, 0.0401, 0.1198], ["H", "2i", 0.359, 0.2225, 0.8916]], "relaxed_in": "r²SCAN+rVV10", "starting_structure": "a measured one from the Crystallography Open Database"}, "values": {"sites": {"Cd": {"Vzz_1e21_V_per_m2": -3.7, "asymmetry": 0.55}, "C1": {"Vzz_1e21_V_per_m2": 3.89, "asymmetry": 0.31}, "C2": {"Vzz_1e21_V_per_m2": 2.21, "asymmetry": 0.93}, "C3": {"Vzz_1e21_V_per_m2": 3.39, "asymmetry": 0.13}, "C4": {"Vzz_1e21_V_per_m2": 4.01, "asymmetry": 0.06}, "C5": {"Vzz_1e21_V_per_m2": 3.22, "asymmetry": 0.68}, "C6": {"Vzz_1e21_V_per_m2": 3.3, "asymmetry": 0.09}, "N1": {"Vzz_1e21_V_per_m2": -8.58, "asymmetry": 0.39, "Vzz_axis": "at 40° to its shortest bond (to C)", "isotope": "14N", "quadrupole_coupling_size_MHz": 4.24, "highest_NQR_line_MHz": 3.6}, "N2": {"Vzz_1e21_V_per_m2": 6.65, "asymmetry": 0.28, "Vzz_axis": "towards a neighbouring N", "isotope": "14N", "quadrupole_coupling_size_MHz": 3.29, "highest_NQR_line_MHz": 2.7}, "N3": {"Vzz_1e21_V_per_m2": -0.95, "asymmetry": 0.07, "Vzz_axis": "towards a neighbouring N", "isotope": "14N", "quadrupole_coupling_size_MHz": 0.472, "highest_NQR_line_MHz": 0.362}, "N4": {"Vzz_1e21_V_per_m2": -1.86, "asymmetry": 0.23, "Vzz_axis": "at 87° to its shortest bond (to N)", "isotope": "14N", "quadrupole_coupling_size_MHz": 0.922, "highest_NQR_line_MHz": 0.745}, "N5": {"Vzz_1e21_V_per_m2": -7.33, "asymmetry": 0.13, "Vzz_axis": "at 58° to its shortest bond (to C)", "isotope": "14N", "quadrupole_coupling_size_MHz": 3.62, "highest_NQR_line_MHz": 2.84}, "N6": {"Vzz_1e21_V_per_m2": -2.08, "asymmetry": 0.2, "Vzz_axis": "at 90° to its shortest bond (to N)", "isotope": "14N", "quadrupole_coupling_size_MHz": 1.03, "highest_NQR_line_MHz": 0.821}, "N7": {"Vzz_1e21_V_per_m2": -0.95, "asymmetry": 0.14, "Vzz_axis": "towards a neighbouring N", "isotope": "14N", "quadrupole_coupling_size_MHz": 0.467, "highest_NQR_line_MHz": 0.367}, "N8": {"Vzz_1e21_V_per_m2": 6.59, "asymmetry": 0.33, "Vzz_axis": "towards a neighbouring N", "isotope": "14N", "quadrupole_coupling_size_MHz": 3.26, "highest_NQR_line_MHz": 2.71}, "H1": {"Vzz_1e21_V_per_m2": 2.6, "asymmetry": 0.07, "isotope": "2H", "quadrupole_coupling_size_MHz": 0.18, "highest_NQR_line_MHz": 0.138}, "H2": {"Vzz_1e21_V_per_m2": 2.8, "asymmetry": 0.05, "isotope": "2H", "quadrupole_coupling_size_MHz": 0.194, "highest_NQR_line_MHz": 0.148}, "H3": {"Vzz_1e21_V_per_m2": 2.81, "asymmetry": 0.02, "isotope": "2H", "quadrupole_coupling_size_MHz": 0.194, "highest_NQR_line_MHz": 0.146}, "H4": {"Vzz_1e21_V_per_m2": 2.83, "asymmetry": 0.07, "isotope": "2H", "quadrupole_coupling_size_MHz": 0.195, "highest_NQR_line_MHz": 0.15}, "H5": {"Vzz_1e21_V_per_m2": 2.89, "asymmetry": 0.04, "isotope": "2H", "quadrupole_coupling_size_MHz": 0.2, "highest_NQR_line_MHz": 0.152}}}, "ground_state": {"method": "r²SCAN+rVV10", "program": "dft", "energy_above_hull_meV_per_atom": 335, "magnetic_order": "none"}, "notes_on_the_results": {"notes": ["By Löwdin's projections, N1's p orbital along the axis of Vzz holds 1.54 electrons, and the two across it 1.12 each on average; N2's p orbital along the axis of Vzz holds 1.18 electrons, and the two across it 1.46 each on average; N5's p orbital along the axis of Vzz holds 1.59 electrons, and the two across it 1.19 each on average. These counts move charge from anions to cations, so they compare only between sites with like neighbours, and to about 0.03 electron. In our tests such counts followed large changes of a gradient, but not always those of about 10%.", "Where the asymmetry is near 1, Vzz's sign and axis say little.", "The remaining notes are on the crystal's structure and ground state.", "Its volume ends 6% smaller than in the measured structure from which it began. The calculation leaves out thermal and zero-point expansion."]}, "run_times": {"this_property": ["r²SCAN+rVV10 single point with electric field gradients (40 atoms, 96 k-points): 26 s on 16 vCPUs (AMD EPYC).", "r²SCAN+rVV10 single point (40 atoms, 96 k-points): 40 s on 16 vCPUs (AMD EPYC).", "Together these used 18 vCPU-minutes."]}}